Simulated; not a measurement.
{"material": "I4₁/amd Zr₉S₂(001) on Im-3m Mo(100)", "family": "joints between two conductors", "design": {"substrate": "Mo", "film": "Zr9S2", "fit": 1}, "method": "One abrupt interface between two stoichiometric slabs in vacuum, at 0 K, with the film strained to the substrate. Indices are on the axes of each space group's standard setting. Each crystal was relaxed beforehand in r²SCAN+rVV10 in VASP. The learned potential PET-MAD ranked its faces and endings, and with D3 chose the arrangement, and but for magnetic metals and some other magnets set the film's thinning and inner displacements and each slab's far face, which DFT holds as they are. r²SCAN+rVV10 in our DFT code (PAW, 480 eV, dipole correction) relaxed up to 6 Å on each side of the interface, and the same atoms of each slab alone, for up to three pairs of endings. The values are those of the pair with the highest work of separation less the cost of its two cuts, which is the potential's less what the bare slabs gain in DFT.", "check_against_measurements": {"summary": "The works were compared with published values for 30 pairs. The 6 pairs of solid elements, whose values rest on estimated surface energies, were 0.27 J/m² off (root mean square), but the 24 of a metal on a carbide, nitride or boride, mostly measured as liquid drops and then raised by 28% (the median by which the solid metals' calculated surface energies exceed their liquids' measured surface tensions), were 1.3 J/m² too high on average, and their differences hardly beat predicting none (1.15 against 1.26 J/m²). The work functions of 41 faces, nearly all of elements, were 0.31 eV off, and 0.11 eV too low on average. Works between other compounds, and the distance, are unchecked. About a fifth of the library was added after this comparison: most of its magnets, ordered alloys and semimetals, every crystal of over 24 atoms, and those with Pr, Nd or a noble gas.", "properties": {"work of separation": {"bar": "missed, with an error in a change of 1.18 J/m², against a bar of 0.45 and 1.44 for predicting no change", "least_change_taken_as_resolved": "1.45 J/m²"}, "contact potential": {"bar": "missed, with an error in a change of 0.41 eV, against a bar of 0.30 and 0.82 for predicting no change", "least_change_taken_as_resolved": "0.45 eV"}}}, "warnings": ["Only those faces of Zr₉S₂ that have small cells were tried, so it may have one of lower energy.", "Nothing tests how far the two crystals would react in time, or whether this interface could be grown. Other faces, endings or oxygen contents can give very different values."], "caution": "Some of these results are doubtful; see the notes after them.", "substrate": {"formula": "Mo", "space_group": "Im-3m", "lattice_lengths_A": [3.149, 3.149, 3.149], "face": "(100)", "cells_in_the_ending": 1, "outer_planes_before_relaxing": "Mo, Mo at 1.6 Å", "bare_work_function_eV": 4.02}, "film": {"formula": "Zr9S2", "space_group": "I4_1/amd", "lattice_lengths_A": [9.785, 9.785, 19.189], "face": "(001)", "cells_in_the_ending": 1, "outer_planes_before_relaxing": "Zr₂, Zr₅ at 0.9 Å, Zr at 1.2 Å, Zr₂ at 2.0 Å", "on_the_relaxed_bare_face": "each element's outermost atom lies at a depth of 0.0 Å for Zr and 3.1 Å for S", "note": "The lattice lengths are the unstrained crystal's, and the bare levels the strained film's.", "bare_work_function_eV": 3.64}, "fit": "1 cell of Zr₉S₂(001) on 10 of Mo(100), with [010] along [03-1], in 99.2 Å² and 146 atoms; the film is strained by +1.8% and +1.8% in the plane and −1.3% along its normal", "values": {"work_of_separation_J_per_m2": 4.8, "shortest_distance_across_A": 2.68, "contact_potential_eV": -0.38}, "standard_errors": {}, "definitions": {"work_of_separation_J_per_m2": "The energy to part the interface into two relaxed slabs, with the film still strained.", "shortest_distance_across_A": "The shortest distance between an atom of the substrate and one of the film.", "contact_potential_eV": "The film's work function less the substrate's, on the bare faces that join."}, "search": ["the learned potential PET-MAD, with D3's dispersion, relaxed 32 placings of 2 pairs of endings, and has a work of separation of 5.03 J/m² for this one", "Zr₉S₂ ends, before relaxing and in one cell of its face, in Zr₂, Zr₅ at 0.9 Å, Zr at 1.2 Å, Zr₂ at 2.0 Å"], "other_endings": ["in the same DFT with Zr₉S₂ ending in Zr₂, Zr₂ at 0.7 Å, S₄ at 1.1 Å, Zr₂ at 1.4 Å, which ranks 1.43 J/m² behind: contact potential −0.44 eV and work of separation 3.40 J/m², with a bare work function of 3.58 eV for Zr₉S₂ and S–Mo nearest across (its joined cell's furthest atom, of Zr, moved 0.81 Å)"], "bonding": "shortest distance across 2.68 Å (Zr–Mo, the film's atom first); contacts within 1.17 times their covalent radii and 0.7 Å of both atoms' shortest: Zr–Mo 48.4 per nm² at 2.68–3.48 Å", "structure": {"cell_A": [[3.149, 9.446, 0.0], [-9.446, 3.149, 0.0], [0.0, 0.0, 38.4]], "symbols": "Mo Mo Mo Mo Mo Mo Mo Mo Mo Mo Mo Mo Mo Mo Mo Mo Mo Mo Mo Mo Mo Mo Mo Mo Mo Mo Mo Mo Mo Mo Mo Mo Mo Mo Mo Mo Mo Mo Mo Mo Mo Mo Mo Mo Mo Mo Mo Mo Mo Mo Mo Mo Mo Mo Mo Mo Mo Mo Mo Mo Mo Mo Mo Mo Mo Mo Mo Mo Mo Mo Mo Mo Mo Mo Mo Mo Mo Mo Mo Mo Zr Zr Zr Zr S S S S Zr Zr Zr Zr Zr Zr Zr Zr Zr Zr Zr Zr Zr Zr Zr Zr Zr Zr S S S S Zr Zr Zr Zr Zr Zr Zr Zr Zr Zr Zr Zr Zr Zr Zr Zr Zr Zr S S S S Zr Zr Zr Zr Zr Zr Zr Zr Zr Zr Zr Zr Zr Zr", "substrate_atoms": 80, "positions_from_the_learned_potential_A": [[-4.71, 4.73, 6.76], [-6.29, 3.15, 8.11], [-4.72, 4.72, 9.77], [-6.3, 3.15, 11.3], [-4.72, 4.72, 12.9], [-6.29, 3.15, 14.42], [-4.7, 4.71, 16.06], [-6.35, 3.14, 17.51], [-4.71, 7.88, 6.76], [-6.29, 6.3, 8.11], [-4.72, 7.87, 9.77], [-6.3, 6.3, 11.3], [-4.72, 7.87, 12.9], [-6.28, 6.3, 14.43], [-4.71, 7.86, 16.04], [-6.24, 6.33, 17.54], [-4.71, 11.03, 6.76], [-6.29, 9.45, 8.11], [-4.72, 11.02, 9.77], [-6.3, 9.45, 11.3], [-4.72, 11.02, 12.89], [-6.31, 9.45, 14.42], [-4.77, 11.03, 16.03], [-6.32, 9.48, 17.5], [-1.56, 4.73, 6.76], [-3.15, 3.15, 8.11], [-1.57, 4.72, 9.77], [-3.15, 3.15, 11.3], [-1.58, 4.72, 12.91], [-3.15, 3.15, 14.47], [-1.57, 4.72, 16.07], [-3.14, 3.01, 17.63], [-1.56, 7.88, 6.76], [-3.15, 6.3, 8.11], [-1.57, 7.87, 9.77], [-3.15, 6.3, 11.3], [-1.57, 7.88, 12.91], [-3.14, 6.29, 14.46], [-1.57, 7.86, 16.11], [-3.13, 6.27, 17.6], [-4.71, 1.58, 6.76], [-3.15, 9.45, 8.11], [-4.72, 1.58, 9.77], [-3.15, 9.45, 11.3], [-1.57, 11.02, 12.92], [-3.15, 9.44, 14.43], [-1.6, 11.0, 16.11], [-3.2, 9.44, 17.51], [-7.86, 4.73, 6.76], [-9.44, 3.15, 8.11], [-7.87, 4.72, 9.77], [0.0, 0.0, 11.3], [-7.87, 4.72, 12.89], [-0.01, 0.01, 14.41], [-7.83, 4.74, 16.03], [-9.43, 3.17, 17.46], [-7.86, 7.88, 6.76], [0.0, 3.15, 8.11], [-7.87, 7.87, 9.77], [-0.0, 3.15, 11.3], [1.57, 4.73, 12.9], [0.0, 3.16, 14.42], [-7.86, 7.89, 16.04], [0.09, 3.15, 17.5], [1.58, 7.88, 6.76], [0.0, 6.3, 8.11], [1.58, 7.87, 9.77], [-0.0, 6.3, 11.3], [1.57, 7.88, 12.9], [-0.01, 6.31, 14.46], [1.53, 7.88, 16.07], [-0.01, 6.33, 17.61], [-1.56, 1.58, 6.76], [0.0, 9.45, 8.11], [-1.57, 1.58, 9.77], [-0.0, 9.45, 11.3], [-1.58, 1.58, 12.92], [-0.01, 9.45, 14.49], [-1.57, 1.58, 16.1], [-0.05, 9.52, 17.7], [-4.23, 6.99, 31.64], [-1.62, 6.13, 31.64], [-3.87, 3.72, 31.39], [-1.97, 9.4, 31.39], [-4.64, 9.65, 31.48], [-6.16, 5.12, 31.48], [-1.2, 3.46, 31.48], [0.31, 8.0, 31.48], [-2.16, 1.06, 30.82], [-6.84, 2.62, 30.82], [-6.67, 11.05, 30.23], [-8.62, 5.23, 30.24], [-6.27, 7.68, 29.77], [0.43, 5.44, 29.78], [-2.92, 6.56, 28.96], [-5.48, 4.82, 28.93], [-1.92, 3.64, 28.93], [-0.37, 8.29, 28.93], [-3.92, 9.48, 28.92], [-4.49, 1.83, 28.94], [-1.12, 0.71, 27.97], [-7.88, 2.96, 27.98], [-7.1, 9.76, 27.57], [-8.19, 6.51, 27.57], [-5.0, 7.26, 26.84], [-0.85, 5.85, 26.85], [0.52, 8.28, 26.51], [-1.2, 3.12, 26.51], [-6.36, 4.84, 26.51], [-4.64, 10.0, 26.51], [-3.62, 4.49, 26.16], [-2.22, 8.63, 26.17], [-2.88, 1.3, 25.5], [-6.11, 2.37, 25.5], [-6.52, 11.49, 25.09], [-8.77, 4.78, 25.09], [-7.65, 8.14, 24.29], [-5.85, 5.67, 24.14], [-4.71, 9.03, 24.14], [0.01, 7.45, 24.14], [-1.13, 4.09, 24.14], [-2.92, 6.56, 23.99], [-4.11, 3.16, 23.14], [-1.88, 9.73, 22.98], [-1.4, 0.8, 22.83], [-7.48, 2.83, 22.69], [-6.88, 10.36, 22.27], [-8.45, 5.92, 22.23], [-1.61, 3.36, 21.72], [0.16, 8.39, 21.7], [-4.32, 9.81, 21.62], [-5.98, 4.77, 21.71], [-5.9, 7.42, 21.71], [-0.08, 5.73, 21.67], [-3.22, 5.6, 21.5], [-1.56, 7.88, 19.55], [-3.22, 1.45, 20.58], [-2.36, 10.95, 19.59], [-5.14, 11.13, 19.44], [1.44, 7.98, 19.4], [-4.58, 8.03, 19.29], [-7.55, 4.71, 19.46], [-0.92, 1.56, 19.46], [-7.78, 7.91, 19.34], [-4.68, 4.6, 19.29], [-1.54, 4.56, 19.29]], "relaxed_positions_A": [[-4.71, 4.73, 6.76], [-6.29, 3.15, 8.11], [-4.72, 4.72, 9.77], [-6.3, 3.15, 11.3], [-4.72, 4.72, 12.91], [-6.29, 3.15, 14.41], [-4.7, 4.72, 16.05], [-6.35, 3.15, 17.52], [-4.71, 7.88, 6.76], [-6.29, 6.3, 8.11], [-4.72, 7.87, 9.77], [-6.3, 6.3, 11.3], [-4.72, 7.87, 12.91], [-6.29, 6.3, 14.41], [-4.71, 7.86, 16.03], [-6.25, 6.32, 17.52], [-4.71, 11.03, 6.76], [-6.29, 9.45, 8.11], [-4.72, 11.02, 9.77], [-6.3, 9.45, 11.3], [-4.73, 11.02, 12.91], [-6.31, 9.45, 14.4], [-4.76, 11.03, 16.03], [-6.31, 9.48, 17.47], [-1.56, 4.73, 6.76], [-3.15, 3.15, 8.11], [-1.57, 4.72, 9.77], [-3.15, 3.15, 11.3], [-1.57, 4.72, 12.92], [-3.15, 3.14, 14.44], [-1.57, 4.72, 16.06], [-3.14, 3.03, 17.59], [-1.56, 7.88, 6.76], [-3.15, 6.3, 8.11], [-1.57, 7.87, 9.77], [-3.15, 6.3, 11.3], [-1.57, 7.87, 12.92], [-3.14, 6.29, 14.42], [-1.57, 7.85, 16.08], [-3.12, 6.27, 17.54], [-4.71, 1.58, 6.76], [-3.15, 9.45, 8.11], [-4.72, 1.58, 9.77], [-3.15, 9.45, 11.3], [-1.58, 11.02, 12.92], [-3.15, 9.45, 14.42], [-1.59, 11.01, 16.1], [-3.2, 9.44, 17.51], [-7.86, 4.73, 6.76], [-9.44, 3.15, 8.11], [-7.87, 4.72, 9.77], [0.0, 0.0, 11.3], [-7.87, 4.73, 12.91], [-0.0, 0.01, 14.4], [-7.84, 4.74, 16.03], [-9.43, 3.17, 17.47], [-7.86, 7.88, 6.76], [0.0, 3.15, 8.11], [-7.87, 7.87, 9.77], [0.0, 3.15, 11.3], [1.57, 4.73, 12.91], [0.01, 3.15, 14.41], [-7.87, 7.88, 16.04], [0.08, 3.15, 17.49], [1.58, 7.88, 6.76], [0.0, 6.3, 8.11], [1.58, 7.87, 9.77], [0.0, 6.3, 11.3], [1.57, 7.88, 12.91], [-0.01, 6.3, 14.43], [1.54, 7.88, 16.05], [-0.0, 6.32, 17.56], [-1.56, 1.58, 6.76], [0.0, 9.45, 8.11], [-1.57, 1.58, 9.77], [0.0, 9.45, 11.3], [-1.58, 1.58, 12.92], [-0.01, 9.45, 14.45], [-1.57, 1.58, 16.08], [-0.03, 9.53, 17.67], [-4.23, 7.0, 31.68], [-1.62, 6.13, 31.68], [-3.87, 3.73, 31.43], [-1.97, 9.41, 31.43], [-4.65, 9.66, 31.51], [-6.16, 5.12, 31.52], [-1.2, 3.47, 31.52], [0.31, 8.01, 31.52], [-2.16, 1.06, 30.85], [-6.84, 2.62, 30.85], [-6.67, 11.05, 30.27], [-8.62, 5.23, 30.27], [-6.27, 7.68, 29.8], [0.42, 5.44, 29.81], [-2.93, 6.56, 28.99], [-5.48, 4.83, 28.96], [-1.92, 3.64, 28.96], [-0.37, 8.3, 28.96], [-3.92, 9.49, 28.96], [-4.5, 1.84, 28.97], [-1.12, 0.72, 28.01], [-7.88, 2.97, 28.01], [-7.11, 9.76, 27.61], [-8.19, 6.51, 27.6], [-5.0, 7.27, 26.88], [-0.85, 5.86, 26.88], [0.52, 8.28, 26.54], [-1.21, 3.12, 26.54], [-6.36, 4.84, 26.54], [-4.64, 10.0, 26.54], [-3.63, 4.49, 26.2], [-2.22, 8.63, 26.2], [-2.88, 1.3, 25.53], [-6.11, 2.37, 25.53], [-6.53, 11.49, 25.12], [-8.77, 4.79, 25.13], [-7.65, 8.14, 24.32], [-5.86, 5.67, 24.18], [-4.71, 9.03, 24.17], [0.01, 7.46, 24.17], [-1.13, 4.09, 24.17], [-2.92, 6.56, 24.02], [-4.09, 3.15, 23.15], [-1.9, 9.68, 22.94], [-1.39, 0.79, 22.86], [-7.46, 2.83, 22.72], [-6.88, 10.36, 22.28], [-8.47, 5.95, 22.23], [-1.64, 3.36, 21.75], [0.19, 8.38, 21.71], [-4.33, 9.8, 21.67], [-5.99, 4.8, 21.72], [-5.86, 7.42, 21.72], [-0.09, 5.75, 21.66], [-3.2, 5.65, 21.49], [-1.54, 7.88, 19.5], [-3.21, 1.42, 20.61], [-2.37, 11.0, 19.6], [-5.15, 11.08, 19.47], [1.46, 8.01, 19.4], [-4.6, 8.0, 19.29], [-7.55, 4.71, 19.49], [-0.95, 1.6, 19.46], [-7.79, 7.93, 19.34], [-4.68, 4.64, 19.32], [-1.58, 4.57, 19.3]], "largest_force_eV_per_A": 0.057}, "notes_on_the_results": {"warnings": ["The joined cell has rearranged, moving an atom of Zr in Zr₉S₂ by 2.6 Å, and another search could end elsewhere."]}, "run_times": ["structure search with the learned potential PET-MAD and D3 (146 atoms): 238 s on 16 vCPUs (AMD EPYC).", "r²SCAN+rVV10 relaxation of a slab in our DFT code, 5 runs (66 to 146 atoms): 176 to 947 s each on 16 vCPUs (Intel Xeon).", "r²SCAN+rVV10 single point of a slab in our DFT code, 2 runs (146 atoms): 262 to 306 s each on 60 vCPUs (AMD EPYC, Intel Xeon).", "r²SCAN+rVV10 single point of a slab in our DFT code, 3 runs (66 to 80 atoms): 105 to 237 s each on 16 vCPUs (Intel Xeon)."]}